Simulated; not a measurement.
{"formula": "Cs2ReClF6", "space_group": "C2/m", "property": "Bader charges", "method": {"name": "r²SCAN, with Bader's analysis of the density", "program": "our DFT code", "known_error": "In our tests on over 100 crystals, our DFT code's and VASP's mean charges of an element differed by 0.01 e in the median, and by about 0.3 e at most, in perchlorates, where our DFT code's match a calculation with all the electrons."}, "notes": ["Sites are numbered by element in the order of the structure's list, and are given only where an element's atoms differ by 0.05 e or more.", "A Bader charge is not an oxidation state: in a salt it's usually smaller, and in an alloy it also counts how the atoms share the space.", "Our own script averages the atoms' charges, and gives any maximum of the density on a bond between two like atoms of a non-metal or metalloid to those atoms.", "The values leave out spin–orbit coupling.", "The remaining notes are on the crystal's structure and ground state.", "The magnetic orders were compared without spin–orbit coupling, which is strong on Re, and can change which is lowest.", "r²SCAN can choose the wrong magnetic order, or give one to a crystal that really has none."], "caution": "The crystal's structure or ground state is in some doubt; see the notes after the results.", "values": {"mean_charges_e": {"Cs": 0.92, "Re": 2.91, "Cl": -0.85, "F": -0.65}, "charges_of_unlike_sites_e": {"F1": -0.7, "F2": -0.63}, "mean_basin_volumes_Å3": {"Cs": 36.8, "Re": 10.1, "Cl": 40.2, "F": 16.1}}, "structure": {"cell": {"a": 10.552, "b": 5.514, "c": 8.208, "beta": 111.33}, "sites": [["Cs", "4i", 0.2166, 0, 0.6736], ["Re", "2a", 0, 0, 0], ["Cl", "2d", 0, 0.5, 0.5], ["F", "4i", 0.1108, 0, 0.2474], ["F", "8j", 0.1118, 0.2398, 0.9629]], "relaxed_in": "r²SCAN", "starting_structure": "a calculated one from the Alexandria database"}, "ground_state": {"method": "r²SCAN", "program": "our DFT code", "energy_above_hull_meV_per_atom": 44, "magnetic_order": "ferromagnetic", "kind_of_order_is_decided_in_this_method": false}, "notes_on_the_results": {"notes": ["The remaining notes are on the crystal's structure and ground state.", "The magnetic order is undecided, since the lowest states are too close to rank with confidence.", "Without a U, the gap in r²SCAN of a compound with moments on an open d shell can be several times too narrow."]}, "run_times": {"this_property": ["Our DFT code, r²SCAN single point with Bader charges (10 atoms, 196 k-points, spin-polarised): 29 s on 16 vCPUs (Intel Xeon)."]}}